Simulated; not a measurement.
{"formula": "Zr5AuZn4", "space_group": "P4/mmm", "property": "electric field gradients and quadrupole couplings", "method": {"name": "r²SCAN", "program": "dft", "known_error": "These runs use's own PAW data, which differ from the ground state's."}, "notes": ["The gradients are for atoms at rest. Vzz is the tensor's principal value of largest size. A coupling is the size of eQVzz/h, for the isotope's tabulated quadrupole moment Q (Stone, IAEA, INDC(NDS)-0833, 2021). A site's number counts its element's sites in the structure's order.", "Spin–orbit coupling is left out, which can move the gradients at and beside Au. In our tests it moved some heavy elements' by next to nothing, and Bi's in Bi₂Se₃ by over half."], "caution": "Some of these results are doubtful; see the notes after them.", "values": {"sites": {"Zr1": {"Vzz_1e21_V_per_m2": -0.31, "asymmetry": 0.0, "isotope": "91Zr", "quadrupole_coupling_size_MHz": 1.32, "highest_NQR_line_MHz": 0.395}, "Zr2": {"Vzz_1e21_V_per_m2": -0.86, "asymmetry": 0.0, "isotope": "91Zr", "quadrupole_coupling_size_MHz": 3.67, "highest_NQR_line_MHz": 1.1}, "Zr3": {"Vzz_1e21_V_per_m2": -0.48, "asymmetry": 0.0, "isotope": "91Zr", "quadrupole_coupling_size_MHz": 2.03, "highest_NQR_line_MHz": 0.609}, "Au": {"Vzz_1e21_V_per_m2": -17.2, "asymmetry": 0.0, "Vzz_axis": "along c", "isotope": "197Au", "quadrupole_coupling_size_MHz": 227, "highest_NQR_line_MHz": 114}, "Zn1": {"Vzz_1e21_V_per_m2": 0.03}, "Zn2": {"Vzz_1e21_V_per_m2": 0.03}}}, "structure": {"cell": {"a": 3.311, "c": 17.016}, "sites": [["Zr", "1a", 0, 0, 0], ["Zr", "2g", 0, 0, 0.196], ["Zr", "2g", 0, 0, 0.393], ["Au", "1d", 0.5, 0.5, 0.5], ["Zn", "2h", 0.5, 0.5, 0.0981], ["Zn", "2h", 0.5, 0.5, 0.2946]], "relaxed_in": "r²SCAN", "starting_structure": "a calculated one from the Alexandria database"}, "ground_state": {"method": "r²SCAN", "program": "dft", "energy_above_hull_meV_per_atom": 28, "magnetic_order": "none"}, "notes_on_the_results": {"notes": ["By Löwdin's projections in the DFT code, Au's d orbitals hold 9.57 electrons, and dxy + dx²−y² − (dxz + dyz)/2 − dz² is −0.02, with z along the axis of Vzz. These counts move charge from anions to cations, so they compare only between sites with like neighbours, and to about 0.03 electron. A positive imbalance makes Vzz more positive, but uneven p orbitals, which aren't counted, often outweigh it.", "The gradient at Au is less sure than the known error says. Those of linear gold(I) were 11 to 38% too small, and those of square-planar gold(III) up to 1.9 mm/s off, most of all where the measured one is near zero.", "At Zr1, Zr2, Zr3, Zn1 and Zn2, a coarser mesh of k-points may change the gradient by up to a quarter, or by 0.04 × 10²¹ V/m² where it is small.", "At Zn1 the asymmetry comes out as 0.00, and 67Zn's coupling and highest NQR line as 0.093 and 0.028 MHz. Only Vzz is given as a value, and it shows only that the gradient is near zero, since in a metal so small a one may be mostly the k-mesh's noise.", "At Zn2 the asymmetry comes out as 0.00, and 67Zn's coupling and highest NQR line as 0.091 and 0.027 MHz. Only Vzz is given as a value, and it shows only that the gradient is near zero, since in a metal so small a one may be mostly the k-mesh's noise."]}, "run_times": {"this_property": ["r²SCAN single point with electric field gradients (10 atoms, 2,166 k-points): 2.1 min on 4 vCPUs (Intel Xeon).", "r²SCAN single point with electric field gradients on a coarser k-mesh as a check (10 atoms, 1,024 k-points): 62 s on 4 vCPUs (Intel Xeon).", "r²SCAN single point (10 atoms, 484 k-points): 25 s on 4 vCPUs (AMD EPYC).", "Together these used 14 vCPU-minutes."]}}